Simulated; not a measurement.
{"formula": "Cr2NiIr", "space_group": "P4/mmm", "property": "plasma frequency and Fermi velocity", "method": {"name": "r²SCAN", "program": "The DFT code and BoltzTraP2 26.3.1", "known_error": "In our tests on 28 metals, its plasma frequencies missed the measured ones by 13% in the median and were mostly too high, most of all in the magnets Fe and FeSn, at 1.7 and 2.6 times the measured."}, "notes": ["BoltzTraP2 interpolated the bands from 650 irreducible k-points. The sums over the Fermi surface are at 300 K, without spin–orbit coupling. The plasma frequency is Drude's, unscreened. All electrons are taken to have one mean free path λ, which isn't calculated. Correlations that make electrons heavier are left out.", "These are the figures of the magnetic order that is given, and can change much with that order.", "The remaining notes are on the crystal's structure and ground state.", "r²SCAN can give a metal moments that are too large, or that the real one lacks, and can choose the wrong order.", "r²SCAN's large moments on Cr made several metals' volumes over 5% too large in our tests."], "structure": {"cell": {"a": 3.684, "c": 3.705}, "sites": [["Cr", "2e", 0, 0.5, 0.5], ["Ni", "1a", 0, 0, 0], ["Ir", "1c", 0.5, 0.5, 0]], "relaxed_in": "r²SCAN", "starting_structure": "a calculated one from the Alexandria database"}, "values": {"plasma_frequency_eV": 5.22, "rms_fermi_velocity_1e5_m_per_s": 4.31, "resistivity_times_mean_free_path_1e-16_ohm_m2": 8.34, "lowest_plasma_frequency_eV": 4.97, "highest_plasma_frequency_eV": 5.69, "resistivity_times_mean_free_path_along_best_axis_1e-16_ohm_m2": 7.04, "resistivity_times_mean_free_path_along_worst_axis_1e-16_ohm_m2": 9.18}, "ground_state": {"method": "r²SCAN", "program": "dft", "energy_above_hull_meV_per_atom": 0, "magnetic_order": "antiferromagnetic"}, "notes_on_the_results": {"notes": ["The plasma frequency is 4.97 eV in the ab plane and 5.69 along c, with a root mean square of 5.22. On their own k-mesh, these sums have 0.71 states per eV and atom at the Fermi level.", "The resistivity times λ is 9.18 × 10⁻¹⁶ Ω m² in the ab plane and 7.04 along c, with a harmonic mean of 8.34."]}, "run_times": {"this_property": ["r²SCAN single point with band energies, 3 runs (4 atoms, 4,056 k-points, spin-polarised): from 10 s (bands at 320 k-points) to 19 s (bands at 244 k-points) on 16 vCPUs, summing to 46 s.", "BoltzTraP2, band interpolation and Boltzmann transport, 2 runs (4 atoms, 12 bands): 11 s (244 irreducible k-points) and 13 s (650 irreducible k-points) on 4 vCPUs (Intel Xeon).", "Together these used 14 vCPU-minutes."]}}